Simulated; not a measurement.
{"formula": "Rh2IrTe6", "space_group": "C2/m", "property": "Bader charges", "method": {"name": "r²SCAN, with Bader's analysis of the density", "program": "our DFT code", "known_error": "In our tests on over 100 crystals, our DFT code's and VASP's mean charges of an element differed by 0.01 e in the median, and by about 0.3 e at most, in perchlorates, where our DFT code's match a calculation with all the electrons."}, "notes": ["Sites are numbered by element in the order of the structure's list, and are given only where an element's atoms differ by 0.05 e or more.", "A Bader charge is not an oxidation state: in a salt it's usually smaller, and in an alloy it also counts how the atoms share the space.", "Our own script averages the atoms' charges, and gives any maximum of the density on a bond between two like atoms of a non-metal or metalloid to those atoms.", "Electrons between the atoms, as in an electride, count as an atom's unless the density has a maximum there.", "The values leave out spin–orbit coupling."], "values": {"mean_charges_e": {"Rh": -0.2, "Ir": -0.39, "Te": 0.13}, "charges_of_unlike_sites_e": {"Te1": 0.07, "Te2": 0.1, "Te3": 0.23}, "mean_basin_volumes_Å3": {"Rh": 18.2, "Ir": 20.6, "Te": 26.7}}, "structure": {"cell": {"a": 20.096, "b": 4.02, "c": 5.377, "beta": 90.18}, "sites": [["Rh", "4i", 0.3409, 0, 0.5064], ["Ir", "2a", 0, 0, 0], ["Te", "4i", 0.1211, 0, 0.2092], ["Te", "4i", 0.2187, 0, 0.7374], ["Te", "4i", 0.4558, 0, 0.2801]], "relaxed_in": "r²SCAN", "starting_structure": "a calculated one, made by putting other elements into a structure from the Materials Project or the Crystallography Open Database and relaxing it with the learned potential PET-OMat"}, "ground_state": {"method": "r²SCAN", "program": "our DFT code", "energy_above_hull_meV_per_atom": 0, "magnetic_order": "none"}, "run_times": {"this_property": ["Our DFT code, r²SCAN single point with Bader charges (9 atoms, 400 k-points): 12 s on 16 vCPUs (AMD EPYC)."]}}